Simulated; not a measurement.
{"material": "amorphous Si₃₁Ge₇Te₆₂", "family": "selector and phase-change alloys", "design": {"base": "Te", "second": "Ge", "second_percent": 7, "third": "Si", "third_percent": 31, "fourth": null, "fourth_percent": 0}, "nominal_atomic_percent": {"Ge": 7.0, "Si": 31.0, "Te": 62.0}, "method": "One cell of this glass, which learned potentials quenched from the melt and DFT then relaxed. One cell's values scatter about the glass's. The melts were cooled under a load, which was chosen to bring six trial glasses near their measured densities. So fast a quench leaves more disorder than a real glass has, and the composition may really crystallise or unmix. VASP then calculated the cells in r²SCAN+rVV10 at one k-point, without spin. A cell counts as relaxed if no force is over 0.15 eV/Å. A learned potential proposes how the ions follow a strain or a field, and directions in which it slides are pinned. That can leave one cell's modulus a fifth too high. The moduli are Voigt's averages, an upper bound. Neighbours are counted within 0.4 Å of the sum of their covalent radii but not across four-membered rings, and their means are over the atoms. The mean bond length averages each kind of bond's median. The formation energy is from the elements' crystals and molecules, whose runs had their own cutoff and k-meshes, with no correction. The electrons' responses are plain r²SCAN's. The spectrum is of independent electrons on a finer mesh, with the empty bands raised by HSE06's shift. Tauc's line is fitted where α is 100,000 to 400,000 per cm. The index is at 1550 nm, from that spectrum alone. The index leaves out the defects' absorption, below the Tauc gap or under 0.25 eV in r²SCAN. A nearly gapless cell's index can be a fifth from the others'.", "check_against_measurements": {"summary": "Against measurements on chalcogenide films and glasses, this method's mean error, and its root-mean-square error in a change, were: density 3% low and 4% (32 cases, and 1 with no value); Young's modulus 14% low and 20% (32 cases); index 7% high and 11% (18 cases); dielectric constant κ 4% high and 24% (8 cases, and 2 with no value); Tauc gap 22% low and 29% (27 cases). Over amorphous materials of all sorts, they were 1% high and 2% for 50 bond lengths, and 1% high and 13% for 53 coordination numbers. Between like materials the Tauc gap did no better than predicting no change. There were too few cases to judge dielectric constant κ. No formation energy or thermal conductivity was compared.", "properties": {"density": {"bar": "met", "least_change_taken_as_resolved": "10%"}, "Young's modulus": {"bar": "missed, with an error in a change of 20%, against a bar of 13% and 44% for predicting no change", "least_change_taken_as_resolved": "22%"}, "refractive index": {"bar": "missed, with an error in a change of 11%, against a bar of 3.5% and 22% for predicting no change", "least_change_taken_as_resolved": "13%"}, "mean bond length": {"bar": "missed, with an error in a change of 2.7% among films, against a bar of 2% and 22% for predicting no change", "least_change_taken_as_resolved": "4%"}, "mean coordination number": {"bar": "missed, with an error in a change of 13% (15% among films), against a bar of 10% and 69% for predicting no change", "least_change_taken_as_resolved": "17%"}}, "failed": {"Tauc gap, between like materials": "an error in a change of 29%, against a bar of 9% and 24% for predicting no change"}}, "atoms_in_the_cell": {"Ge": 7, "Si": 31, "Te": 62}, "density_g_per_cm3": 4.478, "youngs_modulus_gpa": 18.151, "mean_coordination": 2.76, "mean_bond_length_angstrom": 2.561, "formation_energy_ev_per_atom": 0.024, "refractive_index": 3.101, "tauc_gap_ev": 1.109, "bulk_modulus_gpa": 14.719, "shear_modulus_gpa": 7.011, "hse06_gap_between_levels_at_gamma_ev": 1.11, "failures": ["It gave no response to a field. The electrons didn't reach self-consistency."], "structure_from_the_learned_potential": {"cubic_cell_side_angstrom": 15.032, "positions_angstrom": {"Ge": [[2.827, 12.422, 7.009], [6.672, 10.104, 6.341], [1.679, 1.554, 7.263], [6.777, 3.901, 10.48], [10.465, 1.909, 9.663], [0.958, 2.542, 10.983], [12.295, 8.935, 9.446]], "Si": [[12.11, 1.789, 2.983], [6.95, 12.18, 14.558], [10.644, 11.889, 12.231], [4.282, 3.843, 6.442], [7.103, 10.592, 12.788], [4.011, 4.918, 15.017], [5.268, 7.683, 14.265], [14.797, 8.122, 2.317], [12.55, 10.332, 0.315], [9.374, 0.98, 13.072], [10.956, 3.883, 11.053], [14.968, 8.286, 7.113], [5.378, 3.197, 14.244], [3.462, 8.788, 7.65], [12.868, 4.976, 1.812], [0.944, 11.708, 0.89], [1.895, 1.976, 14.425], [12.775, 5.385, 10.661], [8.551, 0.553, 6.8], [13.83, 8.336, 0.15], [1.973, 9.68, 0.127], [13.917, 14.601, 8.739], [4.252, 9.786, 14.504], [13.921, 9.908, 3.608], [7.655, 0.304, 14.64], [10.522, 14.273, 6.873], [10.675, 4.982, 2.673], [12.341, 15.003, 5.491], [6.409, 6.537, 7.483], [4.668, 7.425, 6.226], [5.499, 0.153, 5.637]], "Te": [[0.519, 8.654, 13.375], [3.763, 2.012, 12.702], [14.245, 2.056, 8.881], [2.239, 0.536, 1.414], [13.036, 2.402, 5.267], [5.627, 10.937, 1.262], [9.825, 2.631, 2.346], [11.374, 14.363, 9.344], [9.087, 5.328, 10.144], [10.515, 5.7, 5.077], [2.697, 13.262, 0.021], [11.969, 14.305, 3.102], [9.389, 6.738, 1.461], [2.702, 14.558, 8.931], [14.959, 1.222, 13.12], [0.053, 5.043, 11.5], [4.372, 13.103, 4.826], [14.241, 13.624, 6.451], [5.632, 6.641, 9.884], [6.335, 0.12, 8.031], [0.022, 5.732, 7.206], [6.362, 1.865, 1.128], [6.772, 4.267, 6.468], [9.789, 2.673, 7.306], [5.925, 14.09, 13.26], [8.633, 13.413, 0.951], [7.534, 8.13, 13.258], [8.521, 11.487, 10.874], [12.598, 6.198, 14.655], [0.57, 11.84, 3.403], [5.505, 6.391, 1.394], [2.259, 8.121, 2.085], [11.64, 10.388, 2.657], [7.739, 12.186, 5.264], [13.619, 2.651, 1.19], [10.388, 10.186, 14.078], [3.085, 5.751, 5.245], [14.362, 5.977, 3.544], [10.317, 11.815, 6.346], [3.269, 3.255, 8.652], [2.718, 7.459, 9.616], [3.836, 1.909, 4.865], [0.044, 9.113, 9.465], [7.674, 0.698, 4.441], [11.255, 14.275, 13.033], [12.984, 9.251, 5.901], [8.306, 8.234, 7.334], [12.446, 5.734, 8.135], [8.239, 1.059, 10.807], [4.857, 10.851, 8.239], [1.814, 4.083, 0.884], [12.665, 11.353, 10.82], [8.593, 7.458, 4.098], [11.876, 7.525, 11.668], [10.963, 2.965, 13.404], [7.277, 4.313, 13.097], [4.62, 10.765, 12.191], [5.371, 8.992, 4.403], [1.782, 9.422, 5.885], [3.64, 6.295, 12.944], [0.436, 13.235, 10.152], [13.904, 12.324, 14.638]]}}, "structure_relaxed_by_dft": {"cubic_cell_side_angstrom": 15.103, "positions_angstrom": {"Ge": [[2.882, 12.469, 7.203], [6.729, 10.143, 6.437], [1.721, 1.298, 7.272], [6.765, 3.866, 10.492], [10.478, 1.945, 9.591], [0.997, 2.527, 11.016], [12.379, 9.08, 9.575]], "Si": [[12.118, 1.874, 3.015], [7.047, 12.216, 14.576], [10.694, 11.911, 12.368], [4.347, 3.825, 6.419], [7.162, 10.622, 12.828], [4.001, 4.922, 15.078], [5.266, 7.752, 14.31], [14.862, 8.158, 2.382], [12.625, 10.419, 0.378], [9.402, 0.961, 13.051], [10.986, 3.862, 11.026], [15.031, 8.284, 7.178], [5.375, 3.221, 14.29], [3.477, 8.784, 7.754], [12.885, 5.05, 1.778], [0.963, 11.751, 0.981], [1.868, 1.982, 14.474], [12.78, 5.398, 10.647], [8.676, 0.594, 6.726], [13.906, 8.428, 0.209], [2.025, 9.753, 0.201], [13.971, 14.562, 8.739], [4.296, 9.858, 14.614], [13.971, 9.922, 3.685], [7.678, 0.325, 14.627], [10.601, 14.344, 6.899], [10.706, 5.155, 2.669], [12.426, 15.043, 5.507], [6.4, 6.574, 7.561], [4.68, 7.466, 6.284], [5.552, 0.25, 5.547]], "Te": [[0.562, 8.727, 13.522], [3.757, 2.033, 12.755], [14.488, 1.931, 8.768], [2.144, 0.633, 1.464], [13.231, 2.329, 5.254], [5.768, 10.97, 1.253], [9.817, 2.787, 2.542], [11.423, 14.439, 9.371], [9.104, 5.319, 10.21], [10.629, 6.051, 5.017], [2.833, 13.313, 0.402], [11.909, 14.458, 3.107], [9.385, 6.853, 1.411], [2.705, 14.532, 9.159], [15.047, 1.175, 13.13], [15.085, 5.038, 11.493], [4.338, 13.22, 4.99], [14.249, 13.549, 6.458], [5.589, 6.611, 9.958], [6.411, 0.385, 7.926], [0.014, 5.731, 7.232], [6.418, 1.888, 1.068], [6.821, 4.292, 6.619], [9.939, 2.731, 7.184], [5.947, 14.111, 13.304], [8.717, 13.522, 0.849], [7.542, 8.159, 13.241], [8.631, 11.458, 10.924], [12.718, 6.303, 14.695], [0.527, 11.872, 3.484], [5.491, 6.431, 1.364], [2.264, 8.169, 2.154], [11.703, 10.464, 2.721], [7.7, 12.306, 5.403], [13.56, 2.7, 1.143], [10.425, 10.235, 14.248], [3.116, 5.776, 5.315], [14.446, 5.964, 3.512], [10.347, 11.906, 6.288], [3.275, 3.111, 8.574], [2.684, 7.445, 9.698], [4.06, 2.083, 4.615], [0.036, 9.094, 9.536], [7.813, 0.455, 4.347], [11.302, 14.343, 13.04], [13.058, 9.316, 5.988], [8.313, 8.252, 7.407], [12.502, 5.677, 8.112], [8.286, 1.054, 10.767], [4.92, 10.828, 8.374], [1.751, 4.142, 0.797], [12.8, 11.358, 11.107], [8.457, 7.514, 4.041], [11.886, 7.539, 11.693], [10.96, 2.956, 13.377], [7.254, 4.341, 13.102], [4.651, 10.873, 12.311], [5.362, 9.089, 4.501], [1.792, 9.494, 6.018], [3.635, 6.323, 13.019], [0.394, 13.204, 10.211], [14.013, 12.418, 14.786]]}}, "run_times": ["melt and quench on a learned NEP in LAMMPS, and an anneal on PET-MAD-S 1.6, 6 runs (100 atoms): 984 to 1,171 s each on 4 vCPUs (AMD EPYC).", "r²SCAN+rVV10 relaxation in VASP, 6 runs (100 atoms): 375 to 989 s each on 16 vCPUs (AMD EPYC, Intel Xeon).", "r²SCAN response to a field in VASP, with no result, 2 runs: 67 to 7,918 s each on 16 vCPUs (AMD EPYC, Intel Xeon).", "r²SCAN+rVV10 elastic constants in VASP, 6 runs (100 atoms): 834 to 1,658 s each on 16 vCPUs (AMD EPYC, Intel Xeon).", "HSE06 levels in VASP, 4 runs (100 atoms): 162 to 227 s each on 16 vCPUs (AMD EPYC, Intel Xeon).", "r²SCAN optical spectrum in VASP, 4 runs (100 atoms): 498 to 1,060 s each on 16 vCPUs (AMD EPYC, Intel Xeon).", "r²SCAN response to a field in VASP, 2 runs (100 atoms): 1,596 to 1,612 s each on 16 vCPUs (Intel Xeon).", "r²SCAN+rVV10 force constants in VASP, 2 runs (100 atoms): 617 to 835 s each on 16 vCPUs (AMD EPYC)."]}